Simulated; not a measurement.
{"defect": "a vacancy of N", "passivant": "H", "place": "3.9 Å into the GaN from interface 1, the Ga face, (0001), of GaN under SiO₂", "stack": "SiO₂ on the polar faces of GaN", "series": ["the passivants of one N vacancy (at N101, a vacancy of N) in a stack of SiO₂ on the polar faces of GaN, by the passivant", "H at the N vacancy of GaN in a stack of SiO₂ on the polar faces of GaN, by its depth at interface 1, the Ga face, (0001), of GaN under SiO₂"], "model": "The clean cell has 266 atoms and is 11.5 × 11.5 Å in the plane. It repeats 12 Å of GaN and 13 Å of amorphous SiO₂, with no vacuum. In the plane the GaN has r²SCAN's lattice constant (a = 3.184 Å). The film is one small, fully bonded network of about 2.3 g/cm³, which stands in for the glass. Interface 1 has 12 Ga–O bonds to the film. Interface 2 has seven N–Si and four N–Ga bonds to the film, with four Ga atoms in the film beside it. Both faces' bonding was chosen by counting electrons, to fill every bond and to offset the crystal's polarisation. The cell has one threefold Ga atom and three threefold O atoms. The cell is one of 48 networks that were annealed by switching bonds under a model of springs, with six H atoms on chosen sorts of site. The learned potential PET-MAD relaxed the lowest, and r²SCAN chose among eight for a low energy, a clean gap, a small field in the channel and a usual density. The cell was aged until 47 anneals and pushes with PET-MAD proposed nothing that r²SCAN put 0.01 eV lower. r²SCAN then relaxed its atoms and its period. A real interface has many local structures, and this is only one.", "method": "Plane-wave PAW DFT in our DFT code, with waves that fade out about a cutoff of 510 eV and end at 561, the one k-point (¼, ¼, ¼) and 0.01 eV of Gaussian smearing. The meta-GGA r²SCAN and the screened hybrid HSE06 each relaxed all the atoms, at a fixed lattice. The learned potential PET-MAD, which knows no charge, relaxed 86 starts of the bare defect and 40 with the passivant, and proposed their forms. Rough neutral single points, and then the relaxed states' orbitals, suggested which charges could be stable with the Fermi level between about -0.2 and 3.5 eV on HSE06's scale below. No charge past ±4 was tried, nor past ±2 in a cell that differs from the clean one only by an O atom or an added H. r²SCAN relaxed the likeliest forms, and any that were built by rule, with the charge +3, +2, +1, 0, −1, −2, −3 or −4 when bare and +4, +2, +1, 0, −1, −2, −3 or −4 with the passivant. In each charge that the bare defect or the passivated one held, it also relaxed any new form among the lowest two that another learned potential found from those forms and 32 or more distortions. For the bare and the passivated defect that search had two rounds, whose starts and forms are counted together, repeats included. The second had more and other distortions, and handed up to twice as many forms to r²SCAN. Since the first binding energies suggested that the two cells had settled differently, each was then also started from the other's stable states, with the passivant taken out or put in as ions. In the end, in the model of the images, one Gaussian and its dipole were replaced, unless that gave a lower energy, by three Gaussian charges of either sign, at the defect's centre and 4 Å above and below it, which add up to its own and are fitted to the far atoms' potential. The forms were then ranked again. HSE06 relaxed the lowest of them, and further starts. Each charge's lowest state was then solved again with a free spin and a search for lower electronic states. A charge counts only if it stays at the defect, and its periodic images are removed by this study's own solution of Komsa and Pasquarello's model for layered dielectrics. The single points are only of the charges that HSE06 holds. So small a cell can't show a shallow level. A layer's band edges are calculated apart, in the same functional on a k-mesh, and lined up by the potential at its inner atoms. They are the bulk material's, and lack a thin layer's confinement, though a monolayer's are those of the lone sheet. A crystal's have r²SCAN's shift from spin–orbit coupling, which nothing else has, and a glass's lie in the tails of its bands. No energy has vibrations or temperature.", "known_errors": "Against 10 measured activation energies of H₂'s reaction with dangling bonds and of the H's loss, with zero-point terms, HSE06 was 0.35 eV off on average (16% of their size). That missed our marks, but beat predicting no change between like cases. The others' mean misses were: HISS 0.36 eV (17%), r²SCAN 0.39 eV (18%). At the Si and Ge of a channel, its barriers counted from H₂ in the gas were on average 0.33 eV too low (21%), and its energies to free an H atom 0.48 eV too high (18%). Some of the measured barriers count from H₂ dissolved in the oxide, which could move that first error by 0.1 eV (6%) either way. Those are all in Si, SiGe, SiC or SiO₂, and no other material's, passivant's or step's energy was checked. r²SCAN's anharmonic X–H stretches were on average 2.6% from 12 measured ones, some of them on free surfaces. That failed our check, as it did no better between like cases than predicting no change. Against 10 measured levels of dangling bonds at Si and SiC under SiO₂, HSE06 was 0.58 eV off on average (28% of the gap). That failed our check, as it did no better between like cases than predicting no change. On Si its +1/0 levels were on average 0.31 eV too low (28%), and its 0/−1 levels 0.13 eV too high (12%). On SiC those of a C adatom over a second-layer C, which may not be the measured centre, were 2.01 eV too high (62%). On the hollow site, which was tried afterwards, its +1/0 level was 0.43 eV too low (13%), and its 0/−1 level 0.92 eV too high (28%). Against 46 measured levels of main-group defects in bulk crystals, placed in the middle of such stacks' channels, HSE06 gave a value for 43, and was 0.13 eV off on average (7% of the gap). That missed our marks, but beat predicting no change between like cases. Against 24 measured levels of transition metals placed likewise, HSE06 was 0.18 eV off on average (13% of the gap). That passed our check. Against 9 measured levels in insulators, which are less surely assigned, HSE06 gave a value for 7, and was 0.54 eV off on average (8% of the insulator's calculated gap), mostly too low. That missed our marks, but beat predicting no change between like cases. Against 36 measured valence offsets at insulators, HSE06 was 0.73 eV off on average (36% of their size), mostly too low. That missed our marks, but beat predicting no change between like cases. HSE06's isotropic hyperfine couplings were a median of 22% from 9 measured ones. That missed our marks, but beat predicting no change between like cases. This stack's HSE06 barrier for holes from GaN into amorphous SiO₂, at its (0001) face, is 1.16 eV (53%) under the median of 4 laboratories' measurements, which span 1.4 eV. This stack's HSE06 barrier for holes from GaN into amorphous SiO₂, at its (000-1) face, is 1.60 eV (60%) under the median of 2 laboratories' measurements, which span 1.1 eV. This stack's HSE06 barrier for electrons from GaN into amorphous SiO₂, at its (0001) face, is 0.31 eV (11%) over one laboratory's measurement. This stack's HSE06 barrier for electrons from GaN into amorphous SiO₂, at its (000-1) face, is 1.10 eV (52%) over one laboratory's measurement. A 4×4 k-mesh moved r²SCAN's formation energies of seven defects by up to 0.03 eV (about 1%) in a stack on Si that is 12 Å wide, and a Si vacancy's by 0.18 eV (about 5%) in one of 11 Å. The search for forms had one round unless the method says two, and it can miss a lower one, above all in a glass. After one round, a harder search put some charge over 0.1 eV lower in r²SCAN in 18 of 70 random defects, by 0.55 eV on average (19% of those formation energies) and up to 1.3. After two, a third round did so in 8 of 50 others, by 0.47 eV on average (23% of those formation energies) and up to 1.0. A state with fewer than two unpaired electrons had our DFT code's light search for lower electronic states, and its standard one lowered none of 180 such states. In 139 defects, VASP's r²SCAN levels on the same structures differed by 0.02 eV on average (0.8% of the first layer's HSE06 gap). In 73 cases drawn at random, a wider search from another seed found a passivated form over 0.1 eV lower in r²SCAN for 21, by up to 3.44 eV (74% of its binding energy). In 69 cases, VASP's r²SCAN binding energy on the same structures differed by 0.03 eV on average (0.5%).", "notes": ["In HSE06's charge +4 the passivant has left the vacancy's neighbours, and bonds only to N95. That charge's energies and levels are those of the open vacancy with the passivant beside it.", "In HSE06's charge +3 the passivant has left the vacancy's neighbours, and bonds only to N95. That charge's energies and levels are those of the open vacancy with the passivant beside it.", "In HSE06's charge +2 the passivant is beyond a covalent bond's length from every atom of the stack.", "The lone interstitial: In HSE06's charge +1 it brings the new bonds N8–Ga53 and N68–H267. In HSE06's charge −1 it brings the new bonds Ga48–H267, Ga55–H267 and Ga58–H267.", "With the passivant: At a level outside the gap of GaN, one of the two charges would in time give its carrier to those bands. It stays at the defect here, since this thin cell's gap is wider or its own atoms hold it."], "conventions": "Edges, levels and orbitals count from each functional's own valence edge of GaN, where that layer comes nearest to the bare defect, though a lone interstitial inside that layer counts from the edge at its own place. A built-in field makes that edge vary with depth, which moves any energy that changes the charge. A binding energy is what it takes to remove the passivant, and a reaction energy is negative where passivation gives energy off. An energy at an edge or at mid-gap has the Fermi level there in GaN, and each defect in its lowest held charge. Atoms keep their numbers in the clean stack, added ones follow those, and z runs across the layers. Each near atom is at its periodic image nearest the defect, so a bond may cross the cell's edge. An IAO charge is an atom's charge in our DFT code's intrinsic atomic orbitals.", "band_edges_eV": {"HSE06": {"GaN": {"valence": 0.0, "conduction": 3.21}, "amorphous SiO₂": {"valence": -1.02, "conduction": 6.45}}, "HISS": {"GaN": {"valence": 0.0, "conduction": 4.06}, "amorphous SiO₂": {"valence": -1.32, "conduction": 7.22}}, "TASK": {"GaN": {"valence": 0.0, "conduction": 3.11}, "amorphous SiO₂": {"valence": -0.9, "conduction": 7.6}}, "r²SCAN": {"GaN": {"valence": 0.0, "conduction": 2.36}, "amorphous SiO₂": {"valence": -0.76, "conduction": 5.61}}, "G₀W₀ from HSE06, in the bulk crystal, on HSE06's scale, with no like correction to the defect's levels": {"known_error": "G₀W₀'s edges aren't shown to be better than the hybrids'. It has no vertex terms or vibrations, its gap of Si is 1.41 eV, or 26% over the 1.12 measured at room temperature, and a start from r²SCAN made seven crystals' gaps 6 to 15% narrower.", "GaN": {"valence": -0.8, "conduction": 3.11}}}, "binding_energy_eV": {"against a free H atom": {"with both in charge +3": {"HSE06": 1.96, "HISS": 1.9}, "with both in charge +2": {"HSE06": 3.31, "HISS": 3.44, "r²SCAN": 3.36}, "with both in charge +1": {"HSE06": 1.43, "HISS": 1.47, "r²SCAN": 1.61}, "with both in charge 0": {"HSE06": 2.41, "HISS": 2.54, "r²SCAN": 2.47}, "at the valence edge": {"HSE06": 2.91, "HISS": 2.64, "r²SCAN": 3.22}, "at mid-gap": {"HSE06": 2.07, "HISS": 2.19, "r²SCAN": 2.04}, "at the conduction edge": {"HSE06": 2.22, "HISS": 1.96, "r²SCAN": 2.47}}, "against interstitial H, as found at one place 4.8 Å into the GaN": {"at the valence edge, where HSE06 gives that the charge +1": {"HSE06": -0.04, "r²SCAN": 0.79}, "at mid-gap, where HSE06 gives that the charge +1": {"HSE06": 0.72, "r²SCAN": 0.79}, "at the conduction edge, where HSE06 gives that the charge −1": {"HSE06": 1.72, "r²SCAN": 2.12}}}, "reaction_energy_at_mid-gap_eV": {"exchanging atoms with H₂ molecules": {"HSE06": 0.19, "HISS": 0.07, "r²SCAN": 0.3}}, "effect on the gap of GaN": {"bare, it has a deep level in the gap; with the passivant, it has a deep level in the gap": ["HSE06", "HISS", "TASK", "r²SCAN"]}, "lowest_held_charges_as_the_Fermi_level_rises_through_that_gap": {"bare": {"HSE06": ["+3", "+1", "0", "−1"], "HISS": ["+3", "+1", "0", "−1"], "TASK": ["+1", "0", "−1"], "r²SCAN": ["+1", "0"]}, "passivated": {"HSE06": ["+2", "0"], "HISS": ["+2", "0"], "TASK": ["+2", "0"], "r²SCAN": ["+2", "0"]}}, "charge_transition_levels_eV": {"bare": {"+3/+2, which are never the lowest together in HSE06": {"HSE06": 0.39, "HISS": 0.8, "TASK": -0.03, "r²SCAN": -0.19}, "+3/+1": {"HSE06": 0.38, "HISS": 0.79, "TASK": -0.08, "r²SCAN": -0.17}, "+2/+1, which are never the lowest together in HSE06": {"HSE06": 0.37, "HISS": 0.78, "TASK": -0.13, "r²SCAN": -0.14}, "+1/0": {"HSE06": 2.86, "HISS": 3.38, "TASK": 2.39, "r²SCAN": 2.2}, "0/−1": {"HSE06": 3.02, "HISS": 3.47, "TASK": 2.41, "r²SCAN": 2.45}}, "passivated": {"+4/+3, which are never the lowest together in HSE06": {"HSE06": 0.2, "HISS": 0.59, "TASK": -0.22}, "+4/+2": {"HSE06": -0.38, "HISS": -0.08, "TASK": -0.96}, "+3/+2, which are never the lowest together in HSE06": {"HSE06": -0.95, "HISS": -0.74, "TASK": -1.7}, "+2/+1, which are never the lowest together in HSE06": {"HSE06": 2.25, "HISS": 2.75, "TASK": 1.85, "r²SCAN": 1.61}, "+2/0": {"HSE06": 2.07, "HISS": 2.53, "TASK": 1.63, "r²SCAN": 1.47}, "+1/0, which are never the lowest together in HSE06": {"HSE06": 1.88, "HISS": 2.3, "TASK": 1.42, "r²SCAN": 1.33}}}, "agreement_of_the_functionals": {"spread_of_the_binding_energy_at_mid-gap": "0.15 eV, or 7% of HSE06's binding energy", "all_give_the_reaction_with_the_elements_one_sign": true}, "bare_at_mid-gap_in_HSE06": [{"charge": "+1", "net_spin_moment_mu_B": 0, "atoms": [{"atom": "Ga115", "bonds_angstrom": {"N130": 1.928, "N100": 1.934, "N103": 1.94}, "bond_angles_degrees": [108.3, 109.1, 109.9], "iao_charge": 0.66, "iao_charge_in_the_clean_stack": 0.85}, {"atom": "Ga118", "bonds_angstrom": {"N102": 1.934, "N104": 1.943, "N133": 1.96}, "bond_angles_degrees": [108.3, 109.8, 112.1], "iao_charge": 0.67, "iao_charge_in_the_clean_stack": 0.85}, {"atom": "Ga86", "bonds_angstrom": {"N70": 1.913, "N68": 1.914, "N73": 1.919}, "bond_angles_degrees": [110.9, 111.0, 111.2], "iao_charge": 0.72, "iao_charge_in_the_clean_stack": 0.85}, {"atom": "Ga113", "bonds_angstrom": {"N98": 1.91, "N95": 1.916, "N128": 1.955}, "bond_angles_degrees": [110.9, 114.8, 115.3], "iao_charge": 0.76, "iao_charge_in_the_clean_stack": 0.85}], "distances_across_the_defect_angstrom": {"Ga115–Ga118": 3.13, "Ga115–Ga86": 3.14, "Ga118–Ga86": 3.23, "Ga115–Ga113": 3.29, "Ga118–Ga113": 3.33, "Ga86–Ga113": 3.45}, "largest_move_of_a_host_atom_angstrom": {"within 5 Å": 0.15, "beyond": 0.04}, "localised_orbitals": [{"eV": -0.19, "spin": "both", "filling": 1.0, "share_on_the_near_atoms": 0.76, "largest_shares": {"Ga115": 0.12, "Ga118": 0.12, "Ga86": 0.1, "Ga113": 0.08}}, {"eV": 3.27, "spin": "both", "filling": 0.0, "share_on_the_near_atoms": 0.68, "largest_shares": {"Ga113": 0.2, "Ga86": 0.14, "N128": 0.06, "Ga118": 0.04}}, {"eV": 3.46, "spin": "both", "filling": 0.0, "share_on_the_near_atoms": 0.46, "largest_shares": {"Ga118": 0.12, "Ga86": 0.07, "Ga115": 0.04, "Ga113": 0.04}}, {"eV": 3.81, "spin": "both", "filling": 0.0, "share_on_the_near_atoms": 0.61, "largest_shares": {"Ga115": 0.19, "Ga86": 0.09, "Ga118": 0.06, "Ga113": 0.04}}], "included_correction_for_periodic_images_eV": 0.12}], "passivated_in_HSE06": [{"charge": "+4", "net_spin_moment_mu_B": 0, "atoms": [{"atom": "H267", "bonds_angstrom": {"N95": 1.013}, "iao_charge": 0.27}, {"atom": "Ga80", "bonds_angstrom": {"N64": 1.874, "N67": 1.878, "N68": 1.91, "N35": 2.235}, "bond_angles_degrees": [92.4, 92.7, 93.8, 118.2, 118.5, 122.4], "iao_charge": 0.88, "iao_charge_in_the_clean_stack": 0.86}, {"atom": "N95", "bonds_angstrom": {"H267": 1.013, "Ga113": 1.897, "Ga112": 1.961, "Ga109": 2.015}, "bond_angles_degrees": [97.5, 98.1, 110.9, 112.0, 115.7, 121.8], "iao_charge": -0.8, "iao_charge_in_the_clean_stack": -0.86}], "new_bonds_angstrom": {"N35–Ga80": 2.23, "N95–H267": 1.01}, "broken_bonds_angstrom": {"Ga80–N95": 2.94}, "largest_move_of_a_host_atom_angstrom": {"within 5 Å": 0.77, "beyond": 0.2}, "localised_orbitals": [{"eV": 1.07, "spin": "both", "filling": 0.0, "share_on_the_near_atoms": 0.32, "largest_shares": {"Ga118": 0.16, "Ga115": 0.15, "Ga113": 0.1, "Ga86": 0.09}}], "included_correction_for_periodic_images_eV": 1.74}, {"charge": "+3", "net_spin_moment_mu_B": 1, "atoms": [{"atom": "H267", "bonds_angstrom": {"N95": 1.011}, "iao_charge": 0.26}, {"atom": "Ga80", "bonds_angstrom": {"N64": 1.876, "N67": 1.879, "N68": 1.913, "N35": 2.235}, "bond_angles_degrees": [92.3, 92.6, 93.7, 118.5, 118.6, 122.2], "iao_charge": 0.88, "iao_charge_in_the_clean_stack": 0.86}, {"atom": "N95", "bonds_angstrom": {"H267": 1.011, "Ga113": 1.91, "Ga112": 1.962, "Ga109": 2.002}, "bond_angles_degrees": [96.2, 103.7, 110.4, 112.2, 114.8, 118.7], "iao_charge": -0.79, "iao_charge_in_the_clean_stack": -0.86}], "new_bonds_angstrom": {"N35–Ga80": 2.24, "N95–H267": 1.01}, "broken_bonds_angstrom": {"Ga80–N95": 2.92}, "largest_move_of_a_host_atom_angstrom": {"within 5 Å": 0.77, "beyond": 0.14}, "hirshfeld_spins": {"Ga115": 0.16, "Ga118": 0.16, "Ga113": 0.11, "Ga86": 0.11}, "hyperfine_couplings_MHz": [{"atom": "Ga118", "isotope": "Ga-69", "isotropic": 89.6, "principal_values": [57.7, 58.1, 153.1]}, {"atom": "Ga115", "isotope": "Ga-69", "isotropic": 85.4, "principal_values": [53.1, 53.2, 149.9]}, {"atom": "Ga113", "isotope": "Ga-69", "isotropic": 21.6, "principal_values": [2.1, 3.0, 59.7]}, {"atom": "Ga86", "isotope": "Ga-69", "isotropic": 5.1, "principal_values": [-13.4, -13.3, 42.1]}], "localised_orbitals": [{"eV": -0.46, "spin": "up", "filling": 1.0, "share_on_the_near_atoms": 0.31, "largest_shares": {"Ga115": 0.15, "Ga118": 0.14, "Ga113": 0.1, "Ga86": 0.09}}, {"eV": 0.88, "spin": "down", "filling": 0.0, "share_on_the_near_atoms": 0.34, "largest_shares": {"Ga115": 0.15, "Ga118": 0.15, "Ga113": 0.11, "Ga86": 0.11}}], "included_correction_for_periodic_images_eV": 1.0}, {"charge": "+2", "net_spin_moment_mu_B": 0, "atoms": [{"atom": "H267", "bonds_angstrom": {}, "iao_charge": -0.17}], "largest_move_of_a_host_atom_angstrom": {"within 5 Å": 0.38, "beyond": 0.08}, "included_correction_for_periodic_images_eV": 0.47, "near_atoms_angstrom": {"H267": [0.89, -0.44, -0.74], "Ga113": [-1.42, -1.13, 0.0], "Ga118": [1.2, 1.4, -0.16], "N133": [1.14, 1.25, 1.76], "N128": [-1.17, -1.07, 1.89], "Ga146": [0.65, -0.56, 2.36], "N98": [-2.36, 0.25, -0.86], "N102": [-0.16, 2.51, -0.88], "Ga116": [-1.9, 2.01, -0.18], "Ga115": [2.12, -1.88, -0.25], "N130": [1.98, -1.8, 1.64], "N95": [-1.51, -2.79, -0.9], "Ga86": [0.72, -0.5, -3.19], "N131": [-1.88, 2.03, 1.83], "N104": [2.91, 1.78, -0.93], "Ga143": [-2.48, 0.28, 2.61], "Ga147": [-0.11, 2.61, 2.49]}}, {"charge": "+1", "net_spin_moment_mu_B": 1, "atoms": [{"atom": "H267", "bonds_angstrom": {"Ga86": 1.741, "Ga115": 1.83}, "bond_angles_degrees": [133.5], "iao_charge": -0.14}], "new_bonds_angstrom": {"Ga86–H267": 1.74, "Ga115–H267": 1.83}, "largest_move_of_a_host_atom_angstrom": {"within 5 Å": 0.23, "beyond": 0.09}, "hirshfeld_spins": {"Ga113": 0.23, "Ga118": 0.18, "N128": 0.06, "H267": 0.06}, "hyperfine_couplings_MHz": [{"atom": "Ga113", "isotope": "Ga-69", "isotropic": 859.6, "principal_values": [800.0, 802.4, 976.5]}, {"atom": "Ga118", "isotope": "Ga-69", "isotropic": 555.1, "principal_values": [511.9, 514.8, 638.5]}, {"atom": "Ga86", "isotope": "Ga-69", "isotropic": 179.9, "principal_values": [163.1, 163.4, 213.4]}, {"atom": "H267", "isotope": "H-1", "isotropic": 84.0, "principal_values": [76.1, 77.5, 98.4]}], "localised_orbitals": [{"eV": 1.42, "spin": "up", "filling": 1.0, "share_on_the_near_atoms": 0.61, "largest_shares": {"Ga113": 0.2, "Ga118": 0.15, "H267": 0.14, "N128": 0.06}}, {"eV": 2.85, "spin": "down", "filling": 0.0, "share_on_the_near_atoms": 0.57, "largest_shares": {"Ga113": 0.17, "Ga118": 0.15, "H267": 0.12, "N133": 0.05}}], "included_correction_for_periodic_images_eV": 0.12}, {"charge": "0", "net_spin_moment_mu_B": 0, "atoms": [{"atom": "H267", "bonds_angstrom": {"Ga113": 1.657, "Ga118": 1.765}, "bond_angles_degrees": [165.9], "iao_charge": -0.18}], "new_bonds_angstrom": {"Ga86–Ga115": 2.67, "Ga113–H267": 1.66, "Ga118–H267": 1.77}, "largest_move_of_a_host_atom_angstrom": {"within 5 Å": 0.3, "beyond": 0.13}, "localised_orbitals": [{"eV": 1.14, "spin": "both", "filling": 1.0, "share_on_the_near_atoms": 0.61, "largest_shares": {"Ga86": 0.21, "Ga115": 0.17, "H267": 0.11, "N70": 0.08}}], "included_correction_for_periodic_images_eV": 0.0}], "higher_forms_with_the_passivant": {"charge +4": {"HSE06": [{"eV_higher": 0.29, "net_spin_moment_mu_B": 0, "new_bonds_angstrom": {"N102–H267": 1.02}, "broken_bonds_angstrom": {"N102–Ga119": 2.71}}, {"eV_higher": 0.43, "net_spin_moment_mu_B": 0, "new_bonds_angstrom": {"N130–H267": 1.01}, "broken_bonds_angstrom": {"N130–Ga145": 2.96}}]}, "charge +2": {"r²SCAN": [{"eV_higher": 0.96, "net_spin_moment_mu_B": 0, "new_bonds_angstrom": {"N130–H267": 1.01}, "broken_bonds_angstrom": {"N130–Ga146": 2.92}}, {"eV_higher": 1.01, "net_spin_moment_mu_B": 0, "new_bonds_angstrom": {"N100–H267": 1.01, "Ga115–Ga118": 2.61, "Ga115–H267": 1.93}, "broken_bonds_angstrom": {"N100–Ga115": 2.77}}, {"eV_higher": 1.06, "net_spin_moment_mu_B": 0, "new_bonds_angstrom": {"N100–H267": 1.02, "Ga114–H267": 1.94, "Ga115–Ga118": 2.79}, "broken_bonds_angstrom": {"N100–Ga114": 2.67}}, {"eV_higher": 1.12, "net_spin_moment_mu_B": 0, "new_bonds_angstrom": {"N98–H267": 1.01}, "broken_bonds_angstrom": {"Ga83–N98": 2.97}}, {"eV_higher": 1.37, "net_spin_moment_mu_B": 0, "new_bonds_angstrom": {"N102–H267": 1.03}}]}, "charge +1": {"r²SCAN": [{"eV_higher": 0.07, "net_spin_moment_mu_B": 1, "new_bonds_angstrom": {"Ga86–H267": 1.73, "Ga118–H267": 1.88}}, {"eV_higher": 0.58, "net_spin_moment_mu_B": 1, "new_bonds_angstrom": {"N104–H267": 1.01, "Ga113–Ga118": 2.52}, "broken_bonds_angstrom": {"N104–Ga118": 3.0}}, {"eV_higher": 0.68, "net_spin_moment_mu_B": 1, "new_bonds_angstrom": {"Ga86–Ga115": 2.49, "N130–H267": 1.02}, "broken_bonds_angstrom": {"Ga115–N130": 2.9}}, {"eV_higher": 0.86, "net_spin_moment_mu_B": 1, "new_bonds_angstrom": {"N95–H267": 1.01, "Ga113–Ga118": 2.55}, "broken_bonds_angstrom": {"N95–Ga113": 2.98}}, {"eV_higher": 1.15, "net_spin_moment_mu_B": 1, "new_bonds_angstrom": {"N68–H267": 1.01, "Ga86–Ga115": 2.65, "Ga86–Ga118": 2.8}, "broken_bonds_angstrom": {"N68–Ga86": 2.91}}]}, "charge 0": {"r²SCAN": [{"eV_higher": 0.09, "net_spin_moment_mu_B": 0, "new_bonds_angstrom": {"Ga86–Ga118": 2.75, "Ga113–H267": 1.6, "Ga115–H267": 1.8}}, {"eV_higher": 0.15, "net_spin_moment_mu_B": 0, "new_bonds_angstrom": {"Ga86–H267": 1.64, "Ga113–Ga118": 2.76, "Ga115–H267": 1.75}}, {"eV_higher": 0.25, "net_spin_moment_mu_B": 0, "new_bonds_angstrom": {"Ga86–H267": 1.63, "Ga113–Ga115": 2.78, "Ga118–H267": 1.78}}, {"eV_higher": 0.49, "net_spin_moment_mu_B": 0, "new_bonds_angstrom": {"Ga86–H267": 1.57, "Ga113–H267": 1.94, "Ga115–Ga118": 2.81}}, {"eV_higher": 0.77, "net_spin_moment_mu_B": 0, "new_bonds_angstrom": {"Ga86–Ga115": 2.79, "N104–H267": 1.02, "Ga113–Ga118": 2.39}, "broken_bonds_angstrom": {"N104–Ga118": 3.09}}, {"eV_higher": 1.08, "net_spin_moment_mu_B": 0, "new_bonds_angstrom": {"Ga86–Ga115": 2.7, "N95–H267": 1.02, "Ga113–Ga118": 2.44}, "broken_bonds_angstrom": {"N95–Ga113": 3.07, "Ga149–O152": 3.06}}, {"eV_higher": 1.63, "net_spin_moment_mu_B": 0, "new_bonds_angstrom": {"N68–H267": 1.02, "Ga86–Ga115": 2.53, "Ga113–Ga118": 2.69}, "broken_bonds_angstrom": {"N68–Ga86": 2.87, "Ga149–O152": 3.18}}]}}, "charges_tried_and_not_held_with_the_passivant": {"r²SCAN": {"−3": "an electron lay in the stack's own empty states, wholly or in part", "−4": "the charge or a change of bonds went elsewhere in the stack"}}, "run_times": ["r²SCAN relaxation in our DFT code, 48 runs (265 to 267 atoms): 59 to 1,302 s each on 16 vCPUs (AMD EPYC, Intel Xeon).", "search of the defect's forms with the learned potential PET-MAD, 6 runs (265 to 267 atoms): 204 to 942 s each on 16 vCPUs (AMD EPYC, Intel Xeon).", "r²SCAN single point with a search for lower states in our DFT code, 9 runs (265 to 267 atoms): 203 to 717 s each on 16 vCPUs (AMD EPYC, Intel Xeon).", "r²SCAN rough single points on the proposed forms in our DFT code, 15 runs (265 to 267 atoms): 84 to 272 s each on 16 vCPUs (AMD EPYC, AMD EPYC 9755, Intel Xeon, Intel Xeon 6975P-C).", "relaxations with a learned potential, and not DFT, 24 runs (265 to 267 atoms): 4 to 15 s each on one shared H100.", "HSE06 relaxation in our DFT code, 3 runs (265 to 266 atoms): 371 to 551 s each on 16 vCPUs (AMD EPYC, Intel Xeon).", "HSE06 single point with a search for lower states in our DFT code, 8 runs (265 to 267 atoms): 36 to 44 s each on one H200.", "HSE06 relaxation in our DFT code, 7 runs (265 to 267 atoms): 15 to 52 s each on one H200.", "HSE06 relaxation in our DFT code (265 atoms): 352 s on 32 vCPUs (AMD EPYC).", "r²SCAN relaxation in our DFT code, 44 runs (265 to 266 atoms): 11 to 36 s each on one H100.", "r²SCAN single point with a search for lower states in our DFT code, 4 runs (266 atoms): 15 to 26 s each on one H100.", "HSE06 relaxation in our DFT code, 10 runs (266 to 267 atoms): 17 to 31 s each on one H100.", "HSE06 single point with a search for lower states in our DFT code, 6 runs (266 to 267 atoms): 40 to 66 s each on one H100.", "HISS single point with a search for lower states in our DFT code, 6 runs (265 to 266 atoms): 50 to 93 s each on one H200.", "TASK single point with a search for lower states in our DFT code, 6 runs (265 to 266 atoms): 142 to 681 s each on 16 vCPUs (AMD EPYC, Intel Xeon).", "HISS single point with a search for lower states in our DFT code, 5 runs (266 atoms): 63 to 91 s each on one H100.", "TASK single point with a search for lower states in our DFT code, 5 runs (266 atoms): 14 to 23 s each on one H100."]}